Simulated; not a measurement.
{"series": "Core levels after adsorption of compounds of Ga on amorphous SiO₂ with 4.1 OH per nm²", "what_changes": "the ligands", "about": "These values are gathered from the members' own records, and the series may have further members that aren't given here. A pair of members is compared in the methods that have both. The methods disagree on it if two put it in opposite orders, each by more than any stated margin, and it's otherwise too close to tell if one is within that margin. Signs are counted likewise. A percentage is null where the mean size is within the margin. Agreement between methods doesn't show that they're right.", "quantities": [{"quantity": "Ga 2p3/2 binding energy from the clean face's vacuum level, in eV", "methods_and_checks": ["Plane-wave PAW DFT in VASP 6.6.1, as the difference of total energies with and without a core hole, corrected on a surface for the hole's periodic images. Each functional takes the same structure, which r²SCAN+rVV10 in our DFT code relaxed, mostly from a learned potential's proposal. Each element's binding energies are tied to one measured line, so the functionals' agreement on their size shows little, and it's their changes between members that test them. The runs have a frozen core, and on our test molecules r²SCAN's 2p shifts of Al, Si, P and S were on average 6 to 7% larger than all-electron PySCF's, by up to 0.6 eV, and some metals' were off by as large a share or more. A small shift whose initial- and final-state parts nearly cancel can be off by a larger one. A member with unlike atoms of an element gives the sort that its note names. Unless the quantity names an element, that atom can be of another element from one member to the next, as the one that binds comes first. Outside metals each face has its own zero, its vacuum level, so a change of binding energy between faces includes that of their potentials, and spectra wouldn't show it as it stands. Members can differ in their site and coverage, and their own records have the known errors."], "members": [{"member": "GaCl3", "note": "2p3/2 of Ga in GaCl3, bonded to 3 Cl, and to O of the surface; its sort is unchecked against measurements", "r²SCAN": 1124.38, "HSE06": 1124.47, "PBEsol": 1124.12}, {"member": "GaMe3", "note": "2p3/2 of Ga in GaMe3 (which has no bond to the surface), bonded to 3 C; its sort is unchecked against measurements", "r²SCAN": 1122.25, "HSE06": 1122.24, "PBEsol": 1122.11}, {"member": "GaEt3", "note": "2p3/2 of Ga in GaEt3 (which has no bond to the surface), bonded to 3 C; its sort is unchecked against measurements", "r²SCAN": 1121.33, "HSE06": 1121.32, "PBEsol": 1121.18}], "agreement": {"margin": 0.1, "all methods": {"on_each_member's_sign": {"agree": 3, "disagree": 0}, "on_each_pair's_order": {"agree": 3, "disagree": 0}}, "HSE06 against r²SCAN": {"on_each_member's_sign": {"agree": 3, "disagree": 0}, "on_each_pair's_order": {"agree": 3, "disagree": 0}, "mean_difference": 0.0233, "mean_absolute_difference_as_percent_of_the_mean_size": 0.0, "mean_absolute_difference_in_changes_between_members_as_percent_of_their_mean_size": 3.3}, "PBEsol against r²SCAN": {"on_each_member's_sign": {"agree": 3, "disagree": 0}, "on_each_pair's_order": {"agree": 3, "disagree": 0}, "mean_difference": -0.183, "mean_absolute_difference_as_percent_of_the_mean_size": 0.0, "mean_absolute_difference_in_changes_between_members_as_percent_of_their_mean_size": 3.9}}}, {"quantity": "shift of the named atom's line from the free molecule's, in eV", "methods_and_checks": ["Plane-wave PAW DFT in VASP 6.6.1, as the difference of total energies with and without a core hole, corrected on a surface for the hole's periodic images. Each functional takes the same structure, which r²SCAN+rVV10 in our DFT code relaxed, mostly from a learned potential's proposal. Each element's binding energies are tied to one measured line, so the functionals' agreement on their size shows little, and it's their changes between members that test them. The runs have a frozen core, and on our test molecules r²SCAN's 2p shifts of Al, Si, P and S were on average 6 to 7% larger than all-electron PySCF's, by up to 0.6 eV, and some metals' were off by as large a share or more. A small shift whose initial- and final-state parts nearly cancel can be off by a larger one. A member with unlike atoms of an element gives the sort that its note names. Unless the quantity names an element, that atom can be of another element from one member to the next, as the one that binds comes first. Outside metals each face has its own zero, its vacuum level, so a change of binding energy between faces includes that of their potentials, and spectra wouldn't show it as it stands. Members can differ in their site and coverage, and their own records have the known errors."], "members": [{"member": "GaMe3", "note": "2p3/2 of Ga in GaMe3 (which has no bond to the surface), bonded to 3 C; counted from free GaMe3's Ga bonded to 3 C; its sort is unchecked against measurements", "r²SCAN": -0.91, "HSE06": -0.92, "PBEsol": -0.96}, {"member": "GaEt3", "note": "2p3/2 of Ga in GaEt3 (which has no bond to the surface), bonded to 3 C; counted from free GaEt3's Ga bonded to 3 C; its sort is unchecked against measurements", "r²SCAN": -1.44, "HSE06": -1.45, "PBEsol": -1.48}], "agreement": {"margin": 0.1, "all methods": {"on_each_member's_sign": {"agree": 2, "disagree": 0}, "on_each_pair's_order": {"agree": 1, "disagree": 0}}, "HSE06 against r²SCAN": {"on_each_member's_sign": {"agree": 2, "disagree": 0}, "on_each_pair's_order": {"agree": 1, "disagree": 0}, "mean_difference": -0.01, "mean_absolute_difference_as_percent_of_the_mean_size": 0.9, "mean_absolute_difference_in_changes_between_members_as_percent_of_their_mean_size": 0.0}, "PBEsol against r²SCAN": {"on_each_member's_sign": {"agree": 2, "disagree": 0}, "on_each_pair's_order": {"agree": 1, "disagree": 0}, "mean_difference": -0.045, "mean_absolute_difference_as_percent_of_the_mean_size": 3.8, "mean_absolute_difference_in_changes_between_members_as_percent_of_their_mean_size": 1.9}}}, {"quantity": "C 1s binding energy from the clean face's vacuum level, in eV", "methods_and_checks": ["Plane-wave PAW DFT in VASP 6.6.1, as the difference of total energies with and without a core hole, corrected on a surface for the hole's periodic images. Each functional takes the same structure, which r²SCAN+rVV10 in our DFT code relaxed, mostly from a learned potential's proposal. Each element's binding energies are tied to one measured line, so the functionals' agreement on their size shows little, and it's their changes between members that test them. The runs have a frozen core, and on our test molecules r²SCAN's 2p shifts of Al, Si, P and S were on average 6 to 7% larger than all-electron PySCF's, by up to 0.6 eV, and some metals' were off by as large a share or more. A small shift whose initial- and final-state parts nearly cancel can be off by a larger one. A member with unlike atoms of an element gives the sort that its note names. Unless the quantity names an element, that atom can be of another element from one member to the next, as the one that binds comes first. Outside metals each face has its own zero, its vacuum level, so a change of binding energy between faces includes that of their potentials, and spectra wouldn't show it as it stands. Members can differ in their site and coverage, and their own records have the known errors."], "members": [{"member": "GaMe3", "note": "1s of C in GaMe3 (which has no bond to the surface), bonded to 3 H and Ga; the mean of 1 at 288.77 and 2 at 289.11 in r²SCAN; its sort is unchecked against measurements", "r²SCAN": 289.0, "HSE06": 289.02, "PBEsol": 289.05}, {"member": "GaEt3", "note": "1s of C in GaEt3 (which has no bond to the surface), bonded to 2 H, C and Ga; its sort is unchecked against measurements", "r²SCAN": 288.19, "HSE06": 288.21, "PBEsol": 288.28}], "agreement": {"margin": 0.1, "all methods": {"on_each_member's_sign": {"agree": 2, "disagree": 0}, "on_each_pair's_order": {"agree": 1, "disagree": 0}}, "HSE06 against r²SCAN": {"on_each_member's_sign": {"agree": 2, "disagree": 0}, "on_each_pair's_order": {"agree": 1, "disagree": 0}, "mean_difference": 0.02, "mean_absolute_difference_as_percent_of_the_mean_size": 0.0, "mean_absolute_difference_in_changes_between_members_as_percent_of_their_mean_size": 0.0}, "PBEsol against r²SCAN": {"on_each_member's_sign": {"agree": 2, "disagree": 0}, "on_each_pair's_order": {"agree": 1, "disagree": 0}, "mean_difference": 0.07, "mean_absolute_difference_as_percent_of_the_mean_size": 0.0, "mean_absolute_difference_in_changes_between_members_as_percent_of_their_mean_size": 4.9}}}]}